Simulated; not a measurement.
{"material": "amorphous SiO₂/largely crystalline HfO₂ with an oxide layer of 75% Ge and 25% Ca", "family": "dipole layers between amorphous silica and largely crystalline hafnia", "design": {"dopant": "Ge", "codopant": "Ca", "share": 25}, "added_cations_1e14_per_cm2": {"Ca": 1.81, "Ge": 5.44}, "method": "Learned potentials made this structure. NEP89 quenched the two films, and PET-MAD relaxed them, and then, with every mass set to 25 u, melted the middle of the stack at 5000 K, held it at 3200 K for 4.5 ps, cooled it to 1400 K in 9 ps and then to 100 K, and relaxed it. r²SCAN at 500 eV (PAW, Γ point, dipole correction) then relaxed it for up to 12 steps, towards 0.12 eV/Å. Atoms tagged 0 stayed where the potentials put them, and those tagged 2 moved as one body. The undoped stacks' and crystalline oxides' values were calculated beforehand in the DFT code, with the same PAW files. A threshold shift is the vacuum step of a blank, which is the same stack with a layer of HfO₂, less this stack's.", "check_against_measurements": "This method missed its check: for six elements, differences between mean shifts were 0.32 V off, where 0.25 was allowed and predicting no change gives 0.44. That supports a large change's direction, and not its size. The other quantities are unchecked. No measured shift was compared for Ca. No measured shift was compared for Ge.", "limits": "There is no silicon channel, gate metal or fixed charge, and the layer was put at the interface by hand. The potentials have no explicit long-range electrostatics. PET-MAD's energies favour large dipoles more than r²SCAN's do, so it probably exaggerates differences between layers. The slab's free faces can set its gap. The melt's height is fixed by an assumed volume for each oxide, which the added thickness mostly repeats.", "note": "This is one small glass. Its step scatters from glass to glass by 0.6 to 1.2 V, depending on the layer, so only the mean of many is a prediction. A state's shares are as the DFT code divides it among the atoms, and another division would give other shares.", "zero_of_the_shifts": "The blank only adds HfO₂ to HfO₂, which should shift nothing, yet its vacuum step lies 0.26 ± 0.05 V from that of the stack with no layer, for an unknown cause. So the zero of these shifts is unsure by about that much, and those from the blank were mostly more negative than the measured ones. This layer's mean shift is negative from the blank and positive from the stack with no layer, so the calculation doesn't show which way it moves a threshold.", "threshold_shift_of_all_cells_V": {"mean": -0.26, "standard_error": 0.087, "cells": 128, "mean_from_the_stack_with_no_layer": 0.005}, "r2SCAN": {"vacuum_step_hafnia_less_silica_eV": -1.476, "slab_gap_eV": 4.011, "highest_filled_state_shares": {"O": 0.95, "Si": 0.0, "Hf": 0.05, "Ge": 0.0, "Ca": 0.0}, "lowest_empty_state_shares": {"O": 0.57, "Si": 0.04, "Hf": 0.18, "Ge": 0.18, "Ca": 0.02}, "threshold_shift_V": 0.708, "largest_force_left_eV_per_angstrom": 0.294, "dopants": {"Ca": {"effective_coordination_number": 4.31, "oxygen_bond_angstrom": 2.316, "share_of_its_oxygens_on_Si": 0.25, "share_of_its_oxygens_on_Hf": 0.5}, "Ge": {"effective_coordination_number": 4.28, "oxygen_bond_angstrom": 1.781, "share_of_its_oxygens_on_Si": 0.43, "share_of_its_oxygens_on_Hf": 0.48}}, "Si_O_Si_bridges": 41, "oxygens_on_one_Si": 14, "O_O_bonds": 0}, "structure_from_the_learned_potentials": {"cell_angstrom": [10.5, 10.5, 29.0], "elements": "O Si Si O O Si Si O O Si O O O O O O Si Si O O O O O Si O O O O O Si O O Si Si Si O O O O O Si O Si O O Si O Si O O O O O O Si Si Si O Si O Si O O O O O Si Si Si O O O O O Hf O O O O O Hf O Hf O Hf O O O O Hf O O O O O Hf O Hf Hf O Hf O O Hf Hf O O O O Hf O O Hf O O Hf Hf O Hf Hf O Hf Hf O O O Hf O O O O Hf O Hf O O Hf Hf O O O O O O O O Ge Ge O O O O O Ge O O O O O Ca Ca Ge Ge Ge O O", "tags": "1000100101101101111100110000111110100111001011001001100111001011001001112222122121212212112222211222212112121122122112121111112121122112221111111111111111111111111111", "positions_angstrom": [[2.068, 2.288, 10.8], [0.858, 0.258, 6.582], [0.683, 7.931, 6.234], [0.767, 7.976, 7.864], [5.239, 3.03, 14.473], [5.648, 7.048, 6.488], [1.409, 3.101, 6.647], [4.578, 6.923, 13.384], [6.904, 7.275, 5.436], [5.073, 1.691, 10.367], [10.369, 8.831, 12.614], [8.52, 2.298, 8.109], [8.717, 2.864, 10.642], [10.07, 0.669, 11.083], [2.857, 6.079, 7.954], [4.246, 0.324, 10.695], [3.304, 6.212, 12.605], [9.862, 8.3, 14.114], [8.116, 9.749, 11.527], [2.155, 9.17, 10.042], [10.346, 3.455, 6.389], [1.143, 9.414, 5.7], [4.142, 2.411, 9.23], [9.716, 9.635, 11.363], [4.306, 6.373, 5.832], [8.108, 4.556, 6.888], [7.948, 8.412, 7.521], [8.141, 2.042, 5.636], [8.182, 1.73, 12.842], [7.662, 2.598, 9.428], [0.224, 2.433, 12.604], [0.786, 6.339, 9.747], [4.971, 8.428, 12.94], [8.178, 8.204, 5.9], [9.389, 1.944, 11.81], [1.36, 10.481, 8.105], [1.685, 6.778, 5.706], [6.561, 1.446, 9.727], [6.513, 9.137, 9.532], [3.612, 8.917, 12.254], [8.206, 0.493, 6.19], [6.148, 6.028, 7.637], [9.066, 5.439, 13.164], [6.993, 0.261, 7.285], [5.406, 2.552, 11.692], [2.969, 9.953, 11.219], [1.627, 2.932, 8.234], [8.802, 3.104, 6.713], [10.103, 8.984, 9.905], [5.395, 8.51, 7.218], [6.852, 3.969, 9.139], [8.273, 7.343, 10.791], [3.068, 6.612, 11.014], [9.749, 0.4, 6.704], [2.838, 5.842, 6.36], [2.65, 2.985, 9.486], [7.25, 8.579, 10.858], [6.12, 8.195, 11.886], [6.639, 9.308, 7.953], [1.596, 1.596, 6.014], [1.721, 1.87, 12.312], [2.412, 4.269, 6.074], [2.832, 9.22, 15.172], [0.142, 3.667, 18.028], [9.667, 7.594, 5.71], [8.064, 9.692, 5.195], [2.368, 5.989, 9.605], [0.899, 9.18, 8.955], [7.376, 5.182, 8.205], [8.728, 5.781, 8.866], [2.592, 2.268, 13.615], [2.778, 4.496, 9.916], [4.433, 6.558, 21.994], [4.103, 8.308, 23.805], [2.955, 10.058, 23.379], [6.912, 4.808, 23.758], [7.985, 3.967, 18.466], [9.356, 8.311, 23.802], [6.955, 10.062, 21.799], [3.526, 4.627, 12.797], [0.291, 1.308, 22.272], [2.795, 2.325, 18.35], [5.548, 4.808, 22.28], [8.224, 8.365, 20.062], [2.958, 3.058, 23.376], [1.66, 4.814, 23.755], [6.641, 1.681, 17.53], [6.961, 6.552, 21.797], [5.596, 1.204, 19.963], [4.381, 8.326, 18.398], [4.431, 3.058, 21.986], [4.429, 10.061, 21.994], [9.682, 6.562, 21.989], [1.658, 1.308, 23.745], [9.355, 4.814, 23.805], [1.691, 9.968, 19.564], [2.779, 8.014, 19.515], [8.211, 6.559, 23.382], [5.546, 1.31, 22.283], [9.353, 1.304, 23.8], [8.209, 3.059, 23.387], [0.598, 9.606, 17.942], [1.705, 3.062, 21.792], [1.407, 3.148, 19.449], [6.703, 3.058, 13.128], [6.961, 3.059, 21.8], [5.332, 9.215, 16.859], [9.681, 3.062, 21.996], [0.82, 1.262, 20.081], [7.317, 10.219, 19.678], [9.675, 10.058, 21.984], [6.914, 8.308, 23.75], [6.841, 3.682, 16.719], [1.705, 10.056, 21.792], [1.71, 6.558, 21.792], [6.865, 2.87, 19.696], [6.815, 6.635, 19.677], [4.1, 1.313, 23.804], [4.043, 5.072, 17.272], [2.957, 6.557, 23.38], [5.183, 3.499, 18.133], [4.514, 1.466, 18.009], [1.555, 6.409, 19.641], [5.431, 9.482, 14.109], [0.4, 4.848, 20.258], [8.347, 6.454, 18.366], [0.296, 4.812, 22.278], [3.524, 10.262, 18.711], [1.662, 8.31, 23.749], [10.114, 1.818, 15.74], [0.385, 8.316, 20.142], [8.209, 10.058, 23.381], [6.912, 1.313, 23.76], [9.544, 8.264, 18.544], [5.706, 8.5, 19.948], [4.102, 4.804, 23.799], [0.295, 8.312, 22.274], [5.544, 8.31, 22.28], [3.12, 6.974, 16.642], [5.215, 6.51, 18.411], [6.161, 4.807, 20.262], [8.216, 1.403, 19.984], [2.732, 4.976, 18.963], [7.575, 4.818, 13.012], [5.728, 5.148, 16.21], [7.709, 2.781, 15.083], [3.595, 3.575, 14.219], [9.497, 5.012, 17.962], [1.952, 0.262, 12.205], [8.846, 4.66, 16.312], [4.122, 0.985, 16.065], [9.826, 5.422, 11.725], [2.103, 6.676, 13.641], [2.269, 7.501, 15.188], [3.061, 4.239, 15.728], [0.217, 6.467, 18.073], [9.193, 9.523, 14.884], [10.005, 4.422, 14.038], [8.255, 9.705, 17.931], [7.962, 0.454, 16.026], [0.81, 10.447, 15.828], [9.463, 3.31, 15.252], [4.441, 9.883, 15.514], [9.599, 6.305, 10.252], [0.576, 8.004, 15.236], [9.049, 6.924, 13.836]]}, "structure_after_r2SCAN": {"cell_angstrom": [10.5, 10.5, 29.0], "elements": "O Si Si O O Si Si O O Si O O O O O O Si Si O O O O O Si O O O O O Si O O Si Si Si O O O O O Si O Si O O Si O Si O O O O O O Si Si Si O Si O Si O O O O O Si Si Si O O O O O Hf O O O O O Hf O Hf O Hf O O O O Hf O O O O O Hf O Hf Hf O Hf O O Hf Hf O O O O Hf O O Hf O O Hf Hf O Hf Hf O Hf Hf O O O Hf O O O O Hf O Hf O O Hf Hf O O O O O O O O Ge Ge O O O O O Ge O O O O O Ca Ca Ge Ge Ge O O", "tags": "1000100101101101111100110000111110100111001011001001100111001011001001112222122121212212112222211222212112121122122112121111112121122112221111111111111111111111111111", "positions_angstrom": [[1.946, 2.286, 10.694], [0.858, 0.258, 6.582], [0.683, 7.931, 6.234], [0.767, 7.976, 7.864], [4.954, 3.218, 14.476], [5.648, 7.048, 6.488], [1.409, 3.101, 6.647], [4.392, 6.942, 13.37], [6.904, 7.275, 5.436], [5.036, 1.662, 10.34], [10.121, 8.855, 12.557], [8.52, 2.298, 8.109], [8.695, 2.934, 10.626], [9.958, 0.735, 11.074], [2.857, 6.079, 7.954], [4.2, 0.29, 10.618], [3.148, 6.283, 12.503], [9.404, 8.352, 13.969], [7.993, 9.826, 11.38], [2.162, 9.101, 9.995], [10.346, 3.455, 6.389], [1.143, 9.414, 5.7], [4.128, 2.4, 9.204], [9.591, 9.697, 11.279], [4.306, 6.373, 5.832], [8.108, 4.556, 6.888], [7.948, 8.412, 7.521], [8.141, 2.042, 5.636], [8.06, 1.781, 12.802], [7.652, 2.604, 9.426], [0.155, 2.475, 12.596], [0.726, 6.254, 9.785], [4.855, 8.443, 12.994], [8.178, 8.204, 5.9], [9.302, 2.013, 11.821], [1.36, 10.481, 8.105], [1.685, 6.778, 5.706], [6.548, 1.456, 9.742], [6.408, 9.056, 9.519], [3.55, 8.956, 12.236], [8.206, 0.493, 6.19], [6.148, 6.028, 7.637], [8.825, 5.414, 13.217], [6.993, 0.261, 7.285], [5.266, 2.483, 11.706], [2.919, 9.944, 11.154], [1.627, 2.932, 8.234], [8.802, 3.104, 6.713], [10.079, 9.046, 9.868], [5.395, 8.51, 7.218], [6.852, 3.969, 9.139], [8.207, 7.359, 10.8], [3.048, 6.677, 10.911], [9.749, 0.4, 6.704], [2.838, 5.842, 6.36], [2.651, 3.0, 9.464], [7.15, 8.568, 10.87], [6.096, 8.277, 12.028], [6.639, 9.308, 7.953], [1.596, 1.596, 6.014], [1.6, 1.842, 12.184], [2.412, 4.269, 6.074], [2.385, 9.268, 14.928], [-0.792, 3.85, 17.369], [9.667, 7.594, 5.71], [8.064, 9.692, 5.195], [2.327, 5.977, 9.573], [0.899, 9.18, 8.955], [7.376, 5.182, 8.205], [8.708, 5.78, 8.899], [2.594, 2.216, 13.379], [2.812, 4.505, 9.9], [3.163, 6.638, 21.608], [2.833, 8.388, 23.419], [1.684, 10.138, 22.993], [5.642, 4.888, 23.372], [7.133, 3.941, 18.265], [8.086, 8.391, 23.416], [5.684, 10.142, 21.413], [3.317, 4.697, 12.681], [-0.98, 1.388, 21.886], [1.79, 2.48, 18.002], [4.277, 4.887, 21.894], [7.01, 8.472, 19.714], [1.687, 3.138, 22.99], [0.389, 4.894, 23.369], [5.714, 1.755, 17.316], [5.69, 6.632, 21.411], [4.398, 1.256, 19.602], [3.182, 8.417, 18.092], [3.16, 3.138, 21.6], [3.159, 10.141, 21.608], [8.412, 6.642, 21.603], [0.388, 1.388, 23.359], [8.085, 4.894, 23.419], [0.477, 10.048, 19.204], [1.608, 8.143, 19.257], [6.94, 6.638, 22.996], [4.275, 1.39, 21.898], [8.083, 1.384, 23.414], [6.939, 3.139, 23.001], [-0.588, 9.679, 17.605], [0.435, 3.142, 21.406], [0.331, 3.228, 19.017], [6.545, 3.042, 13.123], [5.69, 3.139, 21.415], [4.435, 9.567, 16.993], [8.411, 3.142, 21.611], [-0.32, 1.397, 19.634], [6.082, 10.282, 19.241], [8.405, 10.138, 21.598], [5.644, 8.388, 23.365], [5.962, 3.703, 16.36], [0.435, 10.135, 21.406], [0.439, 6.638, 21.406], [5.801, 2.937, 19.326], [5.662, 6.739, 19.37], [2.829, 1.393, 23.419], [3.154, 5.087, 17.119], [1.687, 6.637, 22.994], [4.214, 3.493, 17.853], [3.494, 1.505, 17.697], [0.419, 6.519, 19.296], [5.151, 9.483, 14.25], [-0.904, 4.905, 19.736], [7.232, 6.518, 18.139], [-0.974, 4.892, 21.892], [2.191, 10.352, 18.151], [0.392, 8.39, 23.363], [9.608, 1.809, 15.714], [-0.817, 8.388, 19.791], [6.938, 10.138, 22.995], [5.641, 1.392, 23.374], [8.365, 8.338, 18.213], [4.474, 8.588, 19.666], [2.832, 4.884, 23.414], [-0.976, 8.392, 21.888], [4.273, 8.39, 21.894], [2.335, 7.064, 16.47], [4.05, 6.622, 18.216], [5.04, 4.875, 19.882], [7.038, 1.378, 19.735], [1.619, 5.06, 18.728], [7.361, 4.782, 12.898], [4.886, 5.3, 16.172], [7.293, 2.728, 15.064], [3.277, 3.64, 14.077], [8.436, 5.162, 17.777], [1.821, 0.23, 12.061], [7.837, 4.831, 16.097], [3.385, 1.132, 15.708], [9.712, 5.41, 11.835], [1.838, 6.761, 13.387], [1.766, 7.591, 14.905], [2.413, 4.242, 15.448], [-0.869, 6.607, 17.715], [8.675, 9.561, 14.682], [9.641, 4.451, 14.256], [7.158, 9.767, 17.582], [7.546, 0.567, 15.832], [0.306, 10.506, 15.673], [9.026, 3.436, 15.576], [3.91, 10.029, 15.375], [9.533, 6.261, 10.329], [0.111, 8.065, 15.057], [8.644, 6.946, 13.735]]}, "run_times": ["melt and quench of 2 cells with the learned potential PET-MAD, 64 runs (166 atoms): 2,285 to 4,811 s each on 4 vCPUs (AMD EPYC, Intel Xeon).", "r²SCAN relaxation, 128 runs (166 atoms): 95 to 694 s each on 16 vCPUs (AMD EPYC, Intel Xeon).", "HSE06 single point, 4 runs (166 atoms): 393 to 558 s each on 16 vCPUs (AMD EPYC)."]}